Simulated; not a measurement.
{"material": "amorphous Ge₀.₅Ti₀.₅O₁.₄₅N₀.₃₆ on Si", "family": "amorphous insulators on silicon, germanium and other cubic channels", "design": {"channel": "Si", "host": "Ti", "guest": "Ge", "share": 0.5, "nitrogen": 0.2}, "what": "one periodic stack of amorphous Ge₀.₅Ti₀.₅O₁.₄₅N₀.₃₆ and Si(001), with two interfaces", "formula": "Ti22Ge22N18O77Si88", "method": "A stack is periodic, with two abrupt interfaces on Si(001), and has no native oxide, interlayer, hydrogen or fixed charge. The insulator has just enough extra anions to take the electrons of the faces' cut bonds. The insulator was melted and quenched between the faces by the learned potential PET-MAD, with every mass set to 25 u, under restraints that keep the channel whole, its back bonds free of anions, the anions apart and the film unpolarised. Then r²SCAN relaxed it for up to about eight steps at one k-point, with the channel's inner planes held, and lined up the two sides by the potentials at their atoms. The insulator's edges are medians over 6 cells of the glass alone, which PET-MAD quenched and r²SCAN relaxed. They are from PBE0 with 1/ε∞ of exact exchange, in one snapshot of PET-MAD's zero-point and 300 K vibrations. The channel's edges are HSE06's at r²SCAN's lattice, with the valence edge raised as spin–orbit coupling raises r²SCAN's. The code is our DFT code, but for the channel's lattice and spin–orbit shift and the glass's ε∞, which are VASP's.", "check_against_measurements": {"summary": "This method failed its check, against internal photoemission from one group on 12 channels and photoemission from seven groups on silicon. Between channels, a change in the insulator's conduction edge over the channel's valence edge was 0.68 eV off (root mean square), where 0.5 was allowed and predicting no change gives 0.70. A change of insulator was 0.69 eV off for electrons, against 0.64, and 0.87 for holes, against 0.92. Without silica, both were about twice as far off as predicting no change. Against internal photoemission, the conduction edges of insulators other than silica lay 0.5 eV too low on silicon, on average, and 0.5 eV too high on germanium. Barriers for holes were 0.7 eV too high on average, and Al₂O₃'s and HfO₂'s on silicon 0.9 to 2.3 eV too high. Nine of the alloy channels weren't compared, SiGe among them. The channel's gap, which the barrier for electrons subtracts, is unchecked, as are the density, the permittivity and the bonds.", "properties": {}}, "caveats": ["The potential feels no long-range field, and it sets where the ions near the interface end up, and so the interface's dipole. Melting eight pairs again in r²SCAN moved their mean barriers by up to 0.7 eV, and the standard errors leave that out.", "A stack has a gap if r²SCAN gives it over 0.3 eV at its one k-point. The others are averaged in, and the mean is unsound if they are the majority.", "By our own rule, a cell is partly crystallised if its cations' strongest Bragg peak is over half a perfect crystal's. Glassy ones have 0.15 to 0.4 of it, and some lie between.", "The hybrid's gaps of these glasses can miss those of real films by about 2 eV either way. Silica's is 9.9 eV against a measured 8.9 (Afanas'ev and Stesmans, 2000)."], "against_photoemission": "This very pair wasn't compared. In the check's TiO₂ on Si, the barrier for holes is 1.13 eV above one group's measured value. Nitrogen moves the valence edge, and this design may miss by another amount.", "this_stack": {"electron_barrier_ev": null, "hole_barrier_ev": null, "r2scan_gap_at_one_k_point_ev": 0.084}, "mean_of_all_stacks": {"electron_barrier_ev": null, "hole_barrier_ev": null, "percent_with_a_gap": 30.0}, "partly_crystallised": false, "strongest_bragg_peak_of_the_cations": 0.215, "mean_atom_of_the_channel_faces": {"bonds_to_insulator_anions": 2.0, "bonds_to_insulator_cations": 0.0, "bonds_along_the_face": 0.0, "share_with_under_four_bonds": 0.0}, "largest_force_left_ev_angstrom": 0.101, "quench_ps": 14.7, "structure_from_learned_potential": {"lattice_angstrom": [[10.88, 0.0, 0.0], [0.0, 10.88, 0.0], [0.0, 0.0, 32.184]], "sites_fractional": [["Si", 0.0249, 0.0218, 0.4196], ["Si", 0.2127, 0.2241, 0.4175], ["Si", 0.9843, 0.4705, 0.4193], ["Si", 0.25, 0.7712, 0.4262], ["Si", 0.4567, 0.9821, 0.4284], ["Si", 0.772, 0.2712, 0.4202], ["Si", 0.525, 0.5139, 0.4204], ["Si", 0.7234, 0.732, 0.4237], ["Si", 0.1174, 0.3678, 0.3749], ["Si", 0.3658, 0.1191, 0.3801], ["Si", 0.1294, 0.8801, 0.3776], ["Si", 0.365, 0.6223, 0.3854], ["Si", 0.6266, 0.3724, 0.3782], ["Si", 0.8733, 0.1217, 0.3802], ["Si", 0.6142, 0.8809, 0.3853], ["Si", 0.877, 0.629, 0.3833], ["Si", 0.9929, 0.243, 0.3355], ["Si", 0.2516, 0.9992, 0.3353], ["Si", 0.9996, 0.7508, 0.339], ["Si", 0.2494, 0.4997, 0.3388], ["Si", 0.4964, 0.2462, 0.3389], ["Si", 0.7441, 0.9966, 0.34], ["Si", 0.4946, 0.7492, 0.341], ["Si", 0.7533, 0.5031, 0.3383], ["Si", 0.125, 0.125, 0.2958], ["Si", 0.375, 0.375, 0.2958], ["Si", 0.125, 0.625, 0.2958], ["Si", 0.375, 0.875, 0.2958], ["Si", 0.625, 0.125, 0.2958], ["Si", 0.875, 0.375, 0.2958], ["Si", 0.625, 0.625, 0.2958], ["Si", 0.875, 0.875, 0.2958], ["Si", 0.0, 0.0, 0.2535], ["Si", 0.25, 0.25, 0.2535], ["Si", 0.0, 0.5, 0.2535], ["Si", 0.25, 0.75, 0.2535], ["Si", 0.5, 0.0, 0.2535], ["Si", 0.75, 0.25, 0.2535], ["Si", 0.5, 0.5, 0.2535], ["Si", 0.75, 0.75, 0.2535], ["Si", 0.125, 0.375, 0.2113], ["Si", 0.375, 0.125, 0.2113], ["Si", 0.125, 0.875, 0.2113], ["Si", 0.375, 0.625, 0.2113], ["Si", 0.625, 0.375, 0.2113], ["Si", 0.875, 0.125, 0.2113], ["Si", 0.625, 0.875, 0.2113], ["Si", 0.875, 0.625, 0.2113], ["Si", 0.0, 0.25, 0.169], ["Si", 0.25, 0.0, 0.169], ["Si", 0.0, 0.75, 0.169], ["Si", 0.25, 0.5, 0.169], ["Si", 0.5, 0.25, 0.169], ["Si", 0.75, 0.0, 0.169], ["Si", 0.5, 0.75, 0.169], ["Si", 0.75, 0.5, 0.169], ["Si", 0.125, 0.125, 0.1268], ["Si", 0.375, 0.375, 0.1268], ["Si", 0.125, 0.625, 0.1268], ["Si", 0.375, 0.875, 0.1268], ["Si", 0.625, 0.125, 0.1268], ["Si", 0.875, 0.375, 0.1268], ["Si", 0.625, 0.625, 0.1268], ["Si", 0.875, 0.875, 0.1268], ["Si", 0.0022, 0.9991, 0.0844], ["Si", 0.2432, 0.2579, 0.0861], ["Si", 0.9977, 0.5013, 0.0833], ["Si", 0.2509, 0.7538, 0.0822], ["Si", 0.4975, 0.0031, 0.0831], ["Si", 0.7496, 0.2528, 0.0826], ["Si", 0.4985, 0.5061, 0.0836], ["Si", 0.747, 0.7543, 0.0834], ["Si", 0.1322, 0.3868, 0.0409], ["Si", 0.3657, 0.1344, 0.0454], ["Si", 0.1324, 0.8857, 0.0393], ["Si", 0.3809, 0.636, 0.0387], ["Si", 0.6269, 0.3856, 0.041], ["Si", 0.8831, 0.1285, 0.0424], ["Si", 0.6299, 0.8879, 0.0393], ["Si", 0.8711, 0.6259, 0.0412], ["Si", 0.0247, 0.2398, 0.001], ["Si", 0.2328, 0.0428, 0.9951], ["Si", 0.983, 0.7714, 0.0024], ["Si", 0.2801, 0.4891, 0.9958], ["Si", 0.468, 0.2834, 0.0057], ["Si", 0.7847, 0.9877, 0.9961], ["Si", 0.5266, 0.7487, 0.9951], ["Si", 0.7245, 0.5312, 0.9945], ["O", 0.1373, 0.699, 0.8739], ["O", 0.9287, 0.3117, 0.9716], ["N", 0.037, 0.705, 0.6374], ["O", 0.3848, 0.5597, 0.8594], ["O", 0.4823, 0.7342, 0.5981], ["O", 0.5592, 0.9707, 0.6276], ["O", 0.6412, 0.5672, 0.7246], ["Ge", 0.3493, 0.2306, 0.665], ["O", 0.8545, 0.4046, 0.8612], ["O", 0.5176, 0.2352, 0.6587], ["O", 0.5267, 0.1932, 0.9697], ["Ti", 0.5088, 0.6396, 0.8344], ["Ge", 0.0875, 0.6044, 0.5918], ["O", 0.0023, 0.2476, 0.8979], ["O", 0.6238, 0.6216, 0.4291], ["N", 0.408, 0.9546, 0.5543], ["Ge", 0.9403, 0.1957, 0.6733], ["O", 0.276, 0.4672, 0.5169], ["O", 0.7675, 0.936, 0.8599], ["N", 0.8982, 0.5795, 0.7134], ["Ti", 0.2419, 0.8805, 0.576], ["Ge", 0.0607, 0.847, 0.4931], ["Ti", 0.3821, 0.3634, 0.491], ["Ti", 0.7603, 0.6823, 0.7397], ["O", 0.7332, 0.2486, 0.9161], ["O", 0.6717, 0.8573, 0.5544], ["O", 0.4016, 0.5273, 0.7465], ["Ti", 0.0719, 0.8844, 0.7657], ["O", 0.7378, 0.8101, 0.7079], ["Ge", 0.9087, 0.6134, 0.6579], ["O", 0.5008, 0.4515, 0.466], ["O", 0.6724, 0.4401, 0.6046], ["O", 0.4816, 0.5382, 0.6603], ["N", 0.1632, 0.7316, 0.4702], ["O", 0.7657, 0.6071, 0.5431], ["O", 0.1895, 0.4803, 0.5969], ["Ti", 0.0528, 0.3877, 0.8593], ["Ge", 0.8601, 0.4175, 0.7234], ["Ti", 0.649, 0.5057, 0.6568], ["N", 0.3366, 0.0699, 0.6844], ["Ge", 0.0292, 0.6683, 0.8347], ["Ti", 0.7147, 0.0928, 0.8984], ["Ge", 0.8389, 0.3051, 0.8184], ["O", 0.9731, 0.9265, 0.4549], ["O", 0.4012, 0.2374, 0.5295], ["O", 0.1413, 0.0728, 0.7554], ["O", 0.7365, 0.3804, 0.6852], ["Ge", 0.3375, 0.1545, 0.84], ["N", 0.7585, 0.171, 0.8379], ["Ge", 0.8103, 0.0311, 0.8167], ["Ti", 0.1046, 0.6161, 0.9227], ["O", 0.3868, 0.2985, 0.8221], ["Ge", 0.0707, 0.1405, 0.7997], ["N", 0.0028, 0.2841, 0.8073], ["N", 0.1268, 0.2347, 0.5465], ["N", 0.1602, 0.8655, 0.7123], ["O", 0.9734, 0.0081, 0.8088], ["O", 0.2975, 0.3047, 0.4493], ["Ti", 0.4158, 0.7026, 0.6504], ["Ti", 0.7534, 0.7645, 0.8485], ["Ge", 0.0802, 0.1083, 0.9151], ["O", 0.9541, 0.2278, 0.6182], ["N", 0.3703, 0.3751, 0.9821], ["O", 0.4683, 0.8109, 0.6881], ["O", 0.4808, 0.0564, 0.4715], ["N", 0.2698, 0.6291, 0.6754], ["Ti", 0.6336, 0.2178, 0.6991], ["O", 0.9445, 0.8052, 0.5277], ["Ge", 0.4725, 0.0847, 0.5262], ["O", 0.8739, 0.3764, 0.4325], ["O", 0.4439, 0.7707, 0.8072], ["O", 0.7285, 0.9848, 0.7742], ["Ti", 0.2439, 0.337, 0.5704], ["N", 0.2834, 0.3418, 0.6973], ["Ge", 0.432, 0.9376, 0.9223], ["O", 0.4948, 0.8155, 0.9509], ["O", 0.7486, 0.6357, 0.6461], ["Ti", 0.7809, 0.9771, 0.7207], ["Ti", 0.8043, 0.4715, 0.5733], ["Ge", 0.5473, 0.4651, 0.7564], ["O", 0.7712, 0.4847, 0.9497], ["O", 0.1812, 0.1247, 0.8378], ["O", 0.2301, 0.563, 0.9551], ["O", 0.1303, 0.9864, 0.5928], ["O", 0.5765, 0.5089, 0.8071], ["O", 0.3173, 0.9885, 0.9574], ["Ti", 0.0761, 0.1222, 0.5081], ["Ti", 0.764, 0.1925, 0.5175], ["O", 0.7317, 0.7232, 0.7943], ["Ti", 0.7817, 0.764, 0.5261], ["O", 0.7923, 0.3902, 0.7721], ["O", 0.8786, 0.8726, 0.9918], ["O", 0.8926, 0.6941, 0.8635], ["O", 0.275, 0.8236, 0.6311], ["Ge", 0.3463, 0.8851, 0.8266], ["O", 0.0089, 0.488, 0.9097], ["N", 0.7967, 0.1352, 0.6913], ["O", 0.1525, 0.9638, 0.5155], ["O", 0.8021, 0.3412, 0.538], ["O", 0.4906, 0.3554, 0.898], ["N", 0.1106, 0.1348, 0.4452], ["O", 0.0261, 0.7177, 0.9581], ["O", 0.7543, 0.7746, 0.4706], ["O", 0.0248, 0.5616, 0.5407], ["O", 0.3501, 0.8716, 0.8812], ["Ge", 0.1674, 0.758, 0.6705], ["O", 0.9338, 0.5123, 0.6126], ["O", 0.0517, 0.5171, 0.8213], ["O", 0.7197, 0.2153, 0.4634], ["O", 0.5924, 0.0509, 0.7125], ["O", 0.6259, 0.1187, 0.5387], ["O", 0.2034, 0.8701, 0.8038], ["O", 0.9104, 0.1111, 0.5149], ["O", 0.5667, 0.3131, 0.7411], ["Ge", 0.3313, 0.4921, 0.6984], ["O", 0.3611, 0.8688, 0.4383], ["Ti", 0.1432, 0.5769, 0.5025], ["O", 0.935, 0.9392, 0.7321], ["Ge", 0.5363, 0.8801, 0.5834], ["Ge", 0.3691, 0.4024, 0.8652], ["Ti", 0.1066, 0.1485, 0.6106], ["O", 0.1807, 0.7231, 0.5608], ["N", 0.5441, 0.0549, 0.9024], ["Ge", 0.184, 0.0309, 0.7024], ["Ti", 0.4842, 0.9756, 0.6786], ["O", 0.6247, 0.6397, 0.9842], ["N", 0.0817, 0.1074, 0.668], ["O", 0.7655, 0.0241, 0.9478], ["O", 0.6191, 0.7, 0.8721], ["O", 0.4099, 0.0321, 0.8151], ["O", 0.0676, 0.498, 0.4604], ["O", 0.9782, 0.327, 0.7042], ["N", 0.1208, 0.1397, 0.9744], ["Ge", 0.4766, 0.2065, 0.9185], ["N", 0.2684, 0.2328, 0.6142], ["Ti", 0.858, 0.3635, 0.9222], ["O", 0.0007, 0.7459, 0.7873], ["O", 0.2128, 0.3866, 0.8749], ["O", 0.331, 0.1666, 0.8957]]}, "structure_after_r2scan": {"lattice_angstrom": [[10.88, 0.0, 0.0], [0.0, 10.88, 0.0], [0.0, 0.0, 32.184]], "sites_fractional": [["Si", 0.0221, 0.0202, 0.4192], ["Si", 0.2091, 0.2225, 0.4178], ["Si", 0.9798, 0.4706, 0.4207], ["Si", 0.2512, 0.7702, 0.4266], ["Si", 0.4531, 0.9823, 0.4287], ["Si", 0.7702, 0.2712, 0.4205], ["Si", 0.5233, 0.5148, 0.4203], ["Si", 0.7216, 0.7301, 0.4231], ["Si", 0.1151, 0.3697, 0.3763], ["Si", 0.3635, 0.119, 0.3804], ["Si", 0.1289, 0.8785, 0.3781], ["Si", 0.3638, 0.6223, 0.3854], ["Si", 0.625, 0.3726, 0.3786], ["Si", 0.8709, 0.1217, 0.3804], ["Si", 0.6127, 0.8818, 0.3861], ["Si", 0.8751, 0.6281, 0.3833], ["Si", 0.993, 0.2434, 0.336], ["Si", 0.2504, 0.998, 0.3354], ["Si", 0.9991, 0.7497, 0.339], ["Si", 0.2482, 0.4989, 0.3388], ["Si", 0.4956, 0.2456, 0.3389], ["Si", 0.743, 0.996, 0.3398], ["Si", 0.4942, 0.7495, 0.3412], ["Si", 0.7525, 0.5017, 0.3382], ["Si", 0.125, 0.125, 0.2958], ["Si", 0.375, 0.375, 0.2958], ["Si", 0.125, 0.625, 0.2958], ["Si", 0.375, 0.875, 0.2958], ["Si", 0.625, 0.125, 0.2958], ["Si", 0.875, 0.375, 0.2958], ["Si", 0.625, 0.625, 0.2958], ["Si", 0.875, 0.875, 0.2958], ["Si", 0.0, 0.0, 0.2535], ["Si", 0.25, 0.25, 0.2535], ["Si", 0.0, 0.5, 0.2535], ["Si", 0.25, 0.75, 0.2535], ["Si", 0.5, 0.0, 0.2535], ["Si", 0.75, 0.25, 0.2535], ["Si", 0.5, 0.5, 0.2535], ["Si", 0.75, 0.75, 0.2535], ["Si", 0.125, 0.375, 0.2113], ["Si", 0.375, 0.125, 0.2113], ["Si", 0.125, 0.875, 0.2113], ["Si", 0.375, 0.625, 0.2113], ["Si", 0.625, 0.375, 0.2113], ["Si", 0.875, 0.125, 0.2113], ["Si", 0.625, 0.875, 0.2113], ["Si", 0.875, 0.625, 0.2113], ["Si", 0.0, 0.25, 0.169], ["Si", 0.25, 0.0, 0.169], ["Si", 0.0, 0.75, 0.169], ["Si", 0.25, 0.5, 0.169], ["Si", 0.5, 0.25, 0.169], ["Si", 0.75, 0.0, 0.169], ["Si", 0.5, 0.75, 0.169], ["Si", 0.75, 0.5, 0.169], ["Si", 0.125, 0.125, 0.1268], ["Si", 0.375, 0.375, 0.1268], ["Si", 0.125, 0.625, 0.1268], ["Si", 0.375, 0.875, 0.1268], ["Si", 0.625, 0.125, 0.1268], ["Si", 0.875, 0.375, 0.1268], ["Si", 0.625, 0.625, 0.1268], ["Si", 0.875, 0.875, 0.1268], ["Si", 0.0058, 0.9956, 0.0846], ["Si", 0.2458, 0.2552, 0.0862], ["Si", 0.9999, 0.4987, 0.084], ["Si", 0.2529, 0.7514, 0.0831], ["Si", 0.5011, 0.9992, 0.0837], ["Si", 0.7531, 0.2485, 0.0833], ["Si", 0.5012, 0.5014, 0.0838], ["Si", 0.749, 0.7515, 0.0836], ["Si", 0.1312, 0.3809, 0.0418], ["Si", 0.3664, 0.1261, 0.0469], ["Si", 0.1358, 0.8798, 0.0397], ["Si", 0.3841, 0.6342, 0.0408], ["Si", 0.6308, 0.3793, 0.0419], ["Si", 0.8862, 0.1247, 0.0431], ["Si", 0.6317, 0.8844, 0.0392], ["Si", 0.8728, 0.6197, 0.0422], ["Si", 0.0294, 0.231, 0.0016], ["Si", 0.239, 0.0325, 0.9963], ["Si", 0.9863, 0.763, 0.0041], ["Si", 0.2797, 0.4882, 0.9988], ["Si", 0.4716, 0.274, 0.0075], ["Si", 0.7904, 0.982, 0.9978], ["Si", 0.5312, 0.7403, 0.9967], ["Si", 0.7294, 0.5223, 0.9958], ["O", 0.1465, 0.6879, 0.8759], ["O", 0.9328, 0.3009, 0.972], ["N", 0.0456, 0.6849, 0.6381], ["O", 0.3946, 0.5455, 0.8621], ["O", 0.4881, 0.7263, 0.5954], ["O", 0.5647, 0.9606, 0.626], ["O", 0.6478, 0.546, 0.7247], ["Ge", 0.3574, 0.2137, 0.6635], ["O", 0.8657, 0.3896, 0.8614], ["O", 0.5271, 0.2195, 0.6582], ["O", 0.5257, 0.1836, 0.9714], ["Ti", 0.5183, 0.6209, 0.8351], ["Ge", 0.0953, 0.5836, 0.5927], ["O", 0.0089, 0.2343, 0.8996], ["O", 0.6207, 0.6223, 0.4311], ["N", 0.4074, 0.9482, 0.5542], ["Ge", 0.9482, 0.1786, 0.6736], ["O", 0.2705, 0.4623, 0.5166], ["O", 0.7804, 0.917, 0.8599], ["N", 0.9056, 0.5622, 0.7145], ["Ti", 0.2451, 0.864, 0.5747], ["Ge", 0.0588, 0.842, 0.4915], ["Ti", 0.38, 0.3629, 0.4908], ["Ti", 0.7645, 0.6644, 0.7374], ["O", 0.7381, 0.2372, 0.9163], ["O", 0.676, 0.8549, 0.5525], ["O", 0.4091, 0.5092, 0.7455], ["Ti", 0.0859, 0.867, 0.7659], ["O", 0.7429, 0.7957, 0.707], ["Ge", 0.9181, 0.5931, 0.6586], ["O", 0.4976, 0.4511, 0.4658], ["O", 0.6863, 0.426, 0.6033], ["O", 0.4907, 0.5226, 0.6587], ["N", 0.1646, 0.7281, 0.4702], ["O", 0.7681, 0.6016, 0.544], ["O", 0.199, 0.4609, 0.5976], ["Ti", 0.0641, 0.3699, 0.8603], ["Ge", 0.8683, 0.4, 0.7237], ["Ti", 0.6582, 0.4847, 0.6554], ["N", 0.3469, 0.0539, 0.6843], ["Ge", 0.043, 0.653, 0.8356], ["Ti", 0.7275, 0.0813, 0.8991], ["Ge", 0.8497, 0.2891, 0.8187], ["O", 0.9697, 0.9263, 0.4553], ["O", 0.3954, 0.2367, 0.531], ["O", 0.1527, 0.0555, 0.755], ["O", 0.7459, 0.3615, 0.6853], ["Ge", 0.3482, 0.1395, 0.8407], ["N", 0.7739, 0.1539, 0.8394], ["Ge", 0.8229, 0.0137, 0.8172], ["Ti", 0.1065, 0.6071, 0.9241], ["O", 0.3993, 0.2845, 0.8241], ["Ge", 0.0824, 0.1253, 0.7988], ["N", 0.0139, 0.2681, 0.8086], ["N", 0.125, 0.2166, 0.5476], ["N", 0.1722, 0.8482, 0.7121], ["O", 0.9861, 0.9925, 0.8091], ["O", 0.2935, 0.3001, 0.4507], ["Ti", 0.4257, 0.6864, 0.6475], ["Ti", 0.7662, 0.746, 0.847], ["Ge", 0.0887, 0.0969, 0.9162], ["O", 0.9601, 0.2097, 0.6187], ["N", 0.3731, 0.3738, 0.9894], ["O", 0.4786, 0.7944, 0.6854], ["O", 0.4737, 0.0604, 0.4716], ["N", 0.2813, 0.6142, 0.6744], ["Ti", 0.6414, 0.1994, 0.6988], ["O", 0.9486, 0.7921, 0.5272], ["Ge", 0.4675, 0.0829, 0.5265], ["O", 0.871, 0.3753, 0.4346], ["O", 0.4577, 0.756, 0.8091], ["O", 0.7391, 0.971, 0.7746], ["Ti", 0.2464, 0.3162, 0.5698], ["N", 0.2939, 0.3251, 0.6963], ["Ge", 0.4391, 0.9256, 0.9234], ["O", 0.4986, 0.8008, 0.9518], ["O", 0.7564, 0.6174, 0.6486], ["Ti", 0.7924, 0.9586, 0.7212], ["Ti", 0.8172, 0.4637, 0.5712], ["Ge", 0.5532, 0.4455, 0.7562], ["O", 0.7766, 0.4741, 0.9512], ["O", 0.1923, 0.111, 0.8375], ["O", 0.2328, 0.5582, 0.9573], ["O", 0.1335, 0.9644, 0.5938], ["O", 0.5815, 0.4896, 0.8071], ["O", 0.3249, 0.9754, 0.9595], ["Ti", 0.07, 0.113, 0.5069], ["Ti", 0.7612, 0.1866, 0.517], ["O", 0.748, 0.7046, 0.7927], ["Ti", 0.7846, 0.7566, 0.5252], ["O", 0.801, 0.3714, 0.7727], ["O", 0.8822, 0.8654, 0.9954], ["O", 0.9042, 0.6752, 0.8636], ["O", 0.2814, 0.8058, 0.6295], ["Ge", 0.3591, 0.8709, 0.8275], ["O", 0.0168, 0.4742, 0.911], ["N", 0.8063, 0.1167, 0.6926], ["O", 0.1479, 0.9571, 0.5161], ["O", 0.81, 0.3343, 0.5363], ["O", 0.4961, 0.3421, 0.9013], ["N", 0.1075, 0.1322, 0.4453], ["O", 0.0254, 0.7083, 0.9593], ["O", 0.7588, 0.7702, 0.47], ["O", 0.0219, 0.5444, 0.5434], ["O", 0.3584, 0.859, 0.8823], ["Ge", 0.1771, 0.7409, 0.6698], ["O", 0.9404, 0.4903, 0.6145], ["O", 0.0699, 0.5013, 0.8238], ["O", 0.7159, 0.2119, 0.4632], ["O", 0.602, 0.0329, 0.7118], ["O", 0.6205, 0.1193, 0.5394], ["O", 0.2177, 0.8562, 0.804], ["O", 0.9045, 0.1005, 0.5158], ["O", 0.5747, 0.2931, 0.7413], ["Ge", 0.3419, 0.4757, 0.6965], ["O", 0.3603, 0.8681, 0.4404], ["Ti", 0.1406, 0.5759, 0.5045], ["O", 0.9458, 0.9182, 0.7329], ["Ge", 0.5396, 0.8737, 0.5809], ["Ge", 0.3776, 0.388, 0.8668], ["Ti", 0.1091, 0.1287, 0.61], ["O", 0.1842, 0.7029, 0.5596], ["N", 0.5573, 0.0393, 0.9051], ["Ge", 0.1942, 0.0137, 0.7016], ["Ti", 0.4942, 0.9594, 0.6773], ["O", 0.628, 0.6299, 0.9869], ["N", 0.0892, 0.0901, 0.6682], ["O", 0.781, 0.0173, 0.949], ["O", 0.6343, 0.6786, 0.8711], ["O", 0.4244, 0.0177, 0.817], ["O", 0.0592, 0.5003, 0.4625], ["O", 0.9866, 0.3078, 0.7055], ["N", 0.1281, 0.1309, 0.9761], ["Ge", 0.4889, 0.1899, 0.9188], ["N", 0.2726, 0.2109, 0.6133], ["Ti", 0.8647, 0.3546, 0.9224], ["O", 0.0177, 0.7301, 0.7885], ["O", 0.2229, 0.3664, 0.878], ["O", 0.3435, 0.1468, 0.8965]]}, "definitions": "The barrier for holes is the channel's valence edge less the insulator's, and that for electrons is the insulator's conduction edge less the channel's. By our own rule, the glass's valence edge passes over one filled level for every 20 anions, which in oxides usually puts it 0.2 to 0.7 eV under the highest, and with nitrogen can put it further. Its conduction edge passes over up to as many empty levels that are spread over fewer than ten atoms.", "notes_on_the_results": {"why_null": "Most of this design's stacks have no gap, so charge can cross their interfaces and pin the line-up. The mean barriers are left null, as are those of each stack with no gap."}, "run_times": ["r²SCAN and HSE06 on the channel's crystal in our DFT code (8 atoms): 26 s on 16 vCPUs (Intel Xeon).", "melt, quench and vibrations of the glass with PET-MAD, 6 runs (113 atoms): 2,530 to 3,246 s each on 4 vCPUs (AMD EPYC).", "r²SCAN relaxation of the glass in our DFT code, 6 runs (113 atoms): 341 to 822 s each on 16 vCPUs (AMD EPYC, Intel Xeon).", "levels of the glass in our DFT code, once with HSE06 and twice with dielectric-dependent PBE0, 6 runs (113 atoms): 403 to 1,390 s each on 16 vCPUs (AMD EPYC, Intel Xeon).", "melt and quench of the insulator on the channel with PET-MAD, 10 runs (227 atoms): 1,005 to 5,344 s each on 16 vCPUs (AMD EPYC).", "r²SCAN relaxation of the stack in our DFT code, 10 runs (227 atoms): 140 to 290 s each on 16 vCPUs (AMD EPYC, Intel Xeon)."]}